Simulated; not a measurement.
{"formula": "Ca2MgBiN", "space_group": "P4/mmm", "property": "Bader charges", "method": {"name": "r²SCAN, with Bader's analysis of the density", "program": "our DFT code", "known_error": "In our tests on over 100 crystals, our DFT code's and VASP's mean charges of an element differed by 0.01 e in the median, and by about 0.3 e at most, in perchlorates, where our DFT code's match a calculation with all the electrons."}, "notes": ["A Bader charge is not an oxidation state: in a salt it's usually smaller, and in an alloy it also counts how the atoms share the space.", "Our own script averages the atoms' charges, and gives any maximum of the density on a bond between two like atoms of a non-metal or metalloid to those atoms.", "Electrons between the atoms, as in an electride, count as an atom's unless the density has a maximum there.", "The values leave out spin–orbit coupling."], "caution": "The crystal's structure or ground state is in some doubt; see the notes after the results.", "structure": {"cell": {"a": 4.936, "c": 4.358}, "sites": [["Ca", "2e", 0, 0.5, 0.5], ["Mg", "1a", 0, 0, 0], ["Bi", "1c", 0.5, 0.5, 0], ["N", "1b", 0, 0, 0.5]], "relaxed_in": "r²SCAN", "starting_structure": "a calculated one from the Alexandria database"}, "values": {"mean_charges_e": {"Ca": 1.38, "Mg": 1.59, "Bi": -2.1, "N": -2.25}, "mean_basin_volumes_Å3": {"Ca": 13.6, "Mg": 7.3, "Bi": 50.0, "N": 21.7}}, "ground_state": {"method": "r²SCAN", "program": "our DFT code", "energy_above_hull_meV_per_atom": 43, "magnetic_order": "none"}, "notes_on_the_results": {"notes": ["The remaining notes are on the crystal's structure and ground state.", "The ground state's bands, in r²SCAN, touch or overlap only slightly, and that functional can close a real gap."]}, "run_times": {"this_property": ["Our DFT code, r²SCAN single point with Bader charges (5 atoms, 360 k-points): 5 s on 4 vCPUs (AMD EPYC)."]}}